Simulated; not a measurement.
{"formula": "CaPtGe2", "space_group": "Immm", "property": "optical response and colour of a metal", "method": {"name": "r²SCAN", "program": "dft", "known_error": "In our tests on 21 metals, its reflectance near 633 nm missed the measured one by 4 percentage points in the median, but by 19 to 28 in copper, TiN and AuAl₂, and in an earlier test by 38 in VN."}, "notes": ["The spectrum is that of independent particles, without local fields or spin–orbit coupling. The free electrons' damping isn't calculated, but taken as 0.1 eV. The transitions between bands are smeared by 0.1 eV, and their lifetimes, which would smooth peaks and dips, are left out.", "A reflectance is a flat surface's at normal incidence, and the colour is that of its mirror reflection in daylight. They and ε are means over polarisations. The film is free-standing and has that mean ε, and the sunlight is AM1.5G. The sphere is far smaller than the wavelength, and a value for a range is a mean over photon energy.", "The lowest plasmon is taken as the first energy at which ε₁ rises through zero with an ε₂ under 2, or under 5 if that zero is sharp. The strongest peak of energy loss can lie far higher. Over 8 eV ε₁ often grazes zero, so the plasmon can be many eV wide, and another zero could have counted. Its energy hasn't been tested against measurement."], "caution": "The crystal's structure or ground state is in some doubt; see the notes after the results.", "structure": {"cell": {"a": 4.417, "b": 8.851, "c": 16.109}, "sites": [["Ca", "4g", 0, 0.247, 0], ["Ca", "4i", 0, 0, 0.2028], ["Pt", "8l", 0, 0.2505, 0.3517], ["Ge", "4i", 0, 0, 0.4229], ["Ge", "4j", 0.5, 0, 0.0748], ["Ge", "8l", 0, 0.3511, 0.1974]], "relaxed_in": "r²SCAN", "starting_structure": "a calculated one from the Materials Project"}, "values": {"unscreened_plasma_energy_of_free_electrons_eV": 3.7, "least_unscreened_plasma_energy_over_polarisations_eV": 2.57, "polarisation_of_plasmon_and_onset": "along a", "lowest_plasmon_eV": 15.74, "interband_onset_eV": null, "reflectance_percent": {"450 nm": 44, "550 nm": 48, "633 nm": 50, "650 nm": 50}, "permittivity_at_633_nm": {"ε1": 0.01, "ε2": 16}, "interband_ε2": {"0.5 eV": 33, "0.75 eV": 20, "1 eV": 27, "1.25 eV": 27, "1.5 eV": 24, "2 eV": 16, "3 eV": 10, "5 eV": 8.2}, "colour_CIELAB": {"L*": 75, "a*": 0, "b*": 4, "C*": 4}, "sunlight_absorbed_by_an_opaque_piece_percent": 47, "daylight_through_a_10_nm_film_percent": 30, "width_of_hyperbolic_range_eV": 0.0, "absorption_of_a_small_sphere_in_water_um2_per_um3": {"400 to 700 nm": 17, "700 to 1350 nm": 6.8}, "mean_interband_ε2_from_800_to_2500_nm": 25}, "ground_state": {"method": "r²SCAN", "program": "dft", "energy_above_hull_meV_per_atom": 0, "magnetic_order": "none"}, "notes_on_the_results": {"notes": ["The free electrons' plasma energy is 3.70 eV (4.8 along a, 2.6 along b and 3.3 along c). The plasmon is given for light polarised along a, where the crystal conducts best. That polarisation's ε₁ first rises through zero at 1.43 eV, but with an ε₂ of 9.4 that is too damped to count as a plasmon. The lowest zero that is sharp, or has little loss, is the plasmon at 15.74 eV.", "Up to 8 eV, the mean ε₂ of the transitions between bands has a local peak of 28 at 1.2 eV. For light polarised along a, the ε₂ of the transitions between bands is already over 1 at 0.3 eV, the lowest energy that is looked at, so no onset is given. A clear window, in which it stays under 1 just above the plasmon, is looked for only where the plasmon lies under 5 eV.", "At 633 nm, by axis, ε is 3.8 + 11i along a, 2.6 + 18i along b and −6.4 + 20i along c. Depending on the polarisation, it reflects 39% along a, 50% along b and 61% along c, a contrast of 22 points.", "The absorption of a small sphere of it in water has no strong, clear peak between 0.5 and 5 eV, but rises to 60 μm² per μm³ by 5 eV. The sphere's plasmon needs ε₁ near −3.5 and a small ε₂.", "From 0.53 eV to 3.63 eV, ε₁ is negative for one polarisation and positive for another, and that is the widest of several such stretches. But to count as hyperbolic it has to be larger in size than ε₂ in both, and no such range is 0.05 eV wide. Within that stretch it comes nearest at 0.88 eV, where ε is −19 + 11i along a, 20 + 27i along b and 14 + 35i along c.", "The remaining notes are on the crystal's structure and ground state.", "Learned potentials relaxed some other structures of this formula and put them higher, and DFT didn't calculate them, so one may still be lower."]}, "run_times": {"this_property": ["r²SCAN single point with independent-particle optics (16 atoms, 225 k-points, 131 empty bands): 51 min on 16 vCPUs (AMD EPYC)."]}}